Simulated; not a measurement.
{"property": "formation energy and charge levels of a defect in a 2D semiconductor or insulator", "host": "monolayer MoTe₂ (2H)", "formula": "MoTe2", "defect": "C on a site of Te", "symbol": "C_Te", "series": ["Atoms on a site of Te, in monolayer MoTe₂, with what is put in changing", "Monolayers with C on the site of an anion, with the host changing"], "method": "Plane-wave PAW DFT in our DFT code, on a free-standing monolayer that repeats only in its plane, with no symmetry and no vibrations. r²SCAN+rVV10 made 64 rough relaxations in a cell of 36 sites at one k-point, from different sites, remade bonds, random moves and net spins, and from the lowest neutral shapes among 120 relaxations in the learned potential PET-MAD and in another. r²SCAN+rVV10 relaxed the lowest few at each charge in the main cell of 108 sites at Γ, and HSE06, which has no dispersion here, relaxed the lowest few of those, and each charge's shape at the next. r²SCAN+rVV10 also tried HSE06's lowest. rev-vdW-DF2 relaxed only r²SCAN+rVV10's lowest, or failing that HSE06's. Each of these three functionals has its own lattice, which is held. Forces were brought under 0.025 eV/Å. The charges from −2 to +2 were tried. The screened hybrid is a single point on HSE06's structure. It is r²SCAN with a share of exact exchange that follows the sheet's calculated screening, from 5% at short range to 100% at long range. Spin–orbit coupling is only in the values that name it, which are single points with any moment along the normal. Each listed charge's lowest state in the main cell was tested by our DFT code's search for lower electronic states. A charged cell is corrected to a lone defect by our own form of the dielectric-slab correction (after Komsa and others, Phys. Rev. X 4, 031044), with r²SCAN+rVV10's static polarisabilities and the far atoms' potentials. VASP 6.6.1 repeated r²SCAN+rVV10's structures as single points.", "lab_check_and_known_error": "This kind missed its lab check for levels, sites and ionisation energies, and passed it for the type of doping. The levels were measured by tunnelling in Mo and W dichalcogenides on substrates, while these sheets are free, and are themselves uncertain by 0.1 to 0.35 eV. With spin–orbit shifts added, HSE06's one-electron levels missed 21 measured depths by 0.30 eV on average (14% of the gap, against a mark of 10%), mostly by being shallower, and ordered 87% of clearly different pairs rightly. Its charge transition levels missed 12 by 0.29 eV (15%), the screened hybrid's by 0.27 (14%), and both ordered only 55% rightly. HSE06 had the measured type of doping in 24 of 26 cases, and the site, shape or spin in 10 of 14, some of them measured on thicker crystals, and two hosts' ionisation energies missed by 3% on average. Before doubtful measurements were set aside those were 25 of 29, 10 of 15 and, for three hosts, 6%. No formation energy was checked against a measurement. In r²SCAN+rVV10, and mostly in Mo and W dichalcogenides, a cell about twice as large moved formation energies and levels by 0.02 eV on average (under 1% of the mean energy or gap), though a shallow carrier's can move by 0.2. In that functional VASP repeated 49 formation energies to 0.02 eV on average (0.7% of their mean size), and 99 levels to under 0.01 eV (0.3% of the gap). In 59 cases from across this kind, a search with three times the starts found an HSE06 state that was over 0.1 eV lower (4% of a typical gap) at 10 of 195 charges, by up to 0.85 eV, though at none in a Mo or W dichalcogenide.", "definitions": "A defect counts as named while its guests stay near their sites and no other atom leaves its own by most of a bond. Other defects of the same atoms, such as swaps, weren't searched in full. Charge transition levels are thermodynamic, between the lowest shapes and spins found at each charge, and include the weakly screened energy of charging a sheet in vacuum. Of the band gaps, only the screened hybrid's and G₀W₀'s have that energy too, so a level just beyond another method's edge (a negative depth) can be inside a free sheet's gap. The screened hybrid's depths can be a few tenths of an eV too large, as its gap is mostly wider than G₀W₀'s and lacks spin–orbit coupling. A substrate or a dielectric would narrow the gap, and make donors and acceptors shallower. A carrier spreads over the cell if its mean weight on the outer half of the atoms is over 60% of that on all. A charge that is only such a carrier isn't counted, and a method that doesn't hold a charge has no value for its levels. A defect that is positive at mid-gap acts as a donor, and one that is negative as an acceptor, while a neutral one may still be a deep trap. There two charges are given where a level lies within 0.1 eV, and a neutral defect's spread carrier counts as given up. The screening length is 2π times the in-plane polarisability. One-electron levels are Kohn–Sham eigenvalues above that method's valence band, aligned by the far atoms with no charge correction. They're among the ten bands on either side of the last filled one, less those that spread over the cell. Without spin or spin–orbit coupling each holds two electrons. HSE06's solid reservoirs have r²SCAN+rVV10's cells, which are scaled to its own minimum unless they hold layers, chains or molecules. In a limit that is rich in one of the host's elements, the monolayer sets the other's, and no further compound is considered. A method in which the monolayer is unstable against its elements has no such limits. Heights count from the bent sheet, and nearest atoms are in Å from the defect's middle, with z along the normal. Moments are Hirshfeld's. A small v is a vacancy.", "notes": ["At the charge +2, r²SCAN+rVV10 didn't hold a further hole at the defect.", "In the screened hybrid the charge +1 is stable over less than 0.15 eV, which is within the method's error."], "host_values": {"lattice_constants_Å": {"HSE06": [3.512], "r²SCAN+rVV10": [3.54], "rev-vdW-DF2": [3.538]}, "bonds_in_HSE06_Å": {"Mo–Te": [2.7]}, "band_gap_eV": {"HSE06": 1.57, "screened hybrid": 1.9, "r²SCAN+rVV10": 1.17, "rev-vdW-DF2": 1.11, "r²SCAN+rVV10 with spin–orbit coupling": 1.04, "G₀W₀ from r²SCAN, on HSE06's structure": 1.67}, "valence_band_from_the_vacuum_eV": {"HSE06": -5.22, "screened hybrid": -5.4, "r²SCAN+rVV10": -5.08, "rev-vdW-DF2": -5.08, "r²SCAN+rVV10 with spin–orbit coupling": -4.95}, "static_screening_length_in_r²SCAN+rVV10_Å": 67.6, "carriers_trapped_by_the_perfect_sheet": {"about": "In the same cells and methods, the sheet with no defect was searched for a pair of holes or of electrons that traps itself, from joined atoms and broken bonds, and in HSE06 for a single carrier, from a few distortions. A positive depth means that they are lower trapped than in the band, and a negative one that the state is metastable. No barrier to trapping was calculated, and none of this was checked against a measurement.", "states": [{"carriers": "an electron", "structure_in_HSE06": "No bond is made or broken. The largest moment is 0.78 μB, on Mo.", "transition": "(0/-1)", "below_the_conduction_band_eV": {"HSE06": -0.06, "screened hybrid": 0.02}}, {"carriers": "two electrons", "structure_in_HSE06": "No bond is made or broken. The largest moment is 0.80 μB, on Mo.", "transition": "(0/-2)", "below_the_conduction_band_eV": {"HSE06": -0.33, "screened hybrid": -0.24}}]}, "formation_energy_eV_per_formula_unit": {"HSE06": -1.0, "r²SCAN+rVV10": -0.66, "rev-vdW-DF2": -0.53}}, "formation_energy_when_neutral_eV": {"from graphite and solid Te (P3_121)": {"HSE06": 2.68, "r²SCAN+rVV10": 2.49, "rev-vdW-DF2": 2.33, "r²SCAN+rVV10 in VASP": 2.46}, "on the two limits": "They are lower bounds, since a guest's own compounds with the host's elements may form first, which can raise them by several eV.", "Mo-rich, with C from graphite": {"HSE06": 2.18, "r²SCAN+rVV10": 2.16, "rev-vdW-DF2": 2.06}, "Te-rich, with C from graphite": {"HSE06": 2.68, "r²SCAN+rVV10": 2.49, "rev-vdW-DF2": 2.33}}, "charge_with_the_Fermi_level_at_mid_gap": {"HSE06": "0", "screened hybrid": "0", "r²SCAN+rVV10": "0", "rev-vdW-DF2": "0"}, "charges_stable_within_the_gap": {"HSE06": [0, -1], "screened hybrid": [1, 0, -1]}, "charge_transition_levels": [{"transition": "(+1/0)", "from_the_vacuum_eV": {"HSE06": -5.35, "screened hybrid": -5.33}, "above_the_valence_band_eV": {"HSE06": -0.14, "screened hybrid": 0.07}, "below_the_conduction_band_eV": {"HSE06": 1.71, "screened hybrid": 1.83}}, {"transition": "(0/-1)", "from_the_vacuum_eV": {"HSE06": -4.07, "screened hybrid": -4.09, "r²SCAN+rVV10": -4.12, "rev-vdW-DF2": -4.15, "r²SCAN+rVV10 with spin–orbit coupling": -4.11, "r²SCAN+rVV10 in VASP": -4.12}, "above_the_valence_band_eV": {"HSE06": 1.15, "screened hybrid": 1.31, "r²SCAN+rVV10": 0.96, "rev-vdW-DF2": 0.93, "r²SCAN+rVV10 with spin–orbit coupling": 0.84}, "below_the_conduction_band_eV": {"HSE06": 0.42, "screened hybrid": 0.6, "r²SCAN+rVV10": 0.22, "rev-vdW-DF2": 0.18, "r²SCAN+rVV10 with spin–orbit coupling": 0.2}}, {"transition": "(-1/-2)", "from_the_vacuum_eV": {"HSE06": -3.4, "screened hybrid": -3.41, "r²SCAN+rVV10": -3.47, "rev-vdW-DF2": -3.55, "r²SCAN+rVV10 with spin–orbit coupling": -3.45, "r²SCAN+rVV10 in VASP": -3.47}, "above_the_valence_band_eV": {"HSE06": 1.82, "screened hybrid": 1.99, "r²SCAN+rVV10": 1.61, "rev-vdW-DF2": 1.53, "r²SCAN+rVV10 with spin–orbit coupling": 1.49}, "below_the_conduction_band_eV": {"HSE06": -0.25, "screened hybrid": -0.09, "r²SCAN+rVV10": -0.43, "rev-vdW-DF2": -0.43, "r²SCAN+rVV10 with spin–orbit coupling": -0.46}, "notes_on_the_results": {"caution": ["In HSE06 and the screened hybrid the perfect sheet's own level for trapped electrons is deeper than this one or within 0.2 eV of it, so in this step the defect holds them little better, if at all."]}}], "agreement_of_the_methods": "HSE06, r²SCAN+rVV10 and rev-vdW-DF2 agree on the sign of the formation energy from the elements, and span 0.35 eV, or 13% of the largest. HSE06, screened hybrid, r²SCAN+rVV10 and rev-vdW-DF2 agree on its charge at mid-gap. From the vacuum, the 2 functionals' (+1/0) levels span 0.02 eV, or 1% of HSE06's gap. From the vacuum, the 4 functionals' (0/-1) levels span 0.08 eV, or 5% of HSE06's gap. From the vacuum, the 4 functionals' (-1/-2) levels span 0.15 eV, or 10% of HSE06's gap.", "states": [{"charge": 1, "method": "HSE06", "net_spin_μB": 1, "structure": "One C lies 1.31 Å inwards and 0.07 Å sideways from a site of Te, with 3 Mo at 1.98 and 2.05 (×2) Å and 1 Te at 2.46 Å.", "largest_moments_μB": ["Mo 0.41", "Mo 0.37", "Mo 0.09"], "Bader_charges_e": ["C -1.05"], "one_electron_levels_in_the_gap_eV": {"HSE06": ["1.32: up, empty, 53% on Mo, 35% on Te, 12% on C", "1.37 (×2): up, empty, 77% on Mo, 20% on Te", "0.41: down, empty, 68% on Mo, 26% on Te, 6% on C", "1.33: down, empty, 43% on Mo, 42% on Te, 15% on C"]}, "charge_correction_eV": 0.65, "nearest_atoms": ["C 0.00 -0.03 0.38", "Mo 0.01 -1.94 -0.16", "Mo -1.65 1.06 -0.16", "Mo 1.66 1.06 -0.16", "Te 0.00 0.05 -2.08", "Te 3.40 0.04 1.68", "Te -3.39 0.05 1.69", "Te -1.70 -2.94 1.71", "Te 1.71 -2.94 1.71", "Te 1.71 3.01 1.71", "Te -1.70 3.01 1.72", "Mo -3.49 -2.00 -0.07", "Mo 3.50 -2.00 -0.07", "Mo 0.00 4.06 -0.08", "Te -1.77 -3.04 -1.88", "Te -3.52 0.05 -1.85", "Te 1.79 -3.04 -1.89", "Te 3.53 0.04 -1.85"]}, {"charge": 0, "method": "HSE06", "net_spin_μB": 0, "structure": "One C lies 1.22 Å inwards from a site of Te, with 3 Mo at 2.03 Å.", "Bader_charges_e": ["C -1.02"], "one_electron_levels_in_the_gap_eV": {"HSE06": ["1.27: empty, 43% on Mo, 41% on Te, 16% on C"], "r²SCAN+rVV10 with spin–orbit coupling": ["0.76 (×2): empty"]}, "nearest_atoms": ["C 0.00 0.00 0.46", "Mo -1.67 0.96 -0.18", "Mo 1.67 0.96 -0.18", "Mo 0.00 -1.92 -0.18", "Te 0.00 0.00 -2.12", "Te 1.70 -2.95 1.68", "Te -1.70 -2.95 1.68", "Te -1.70 2.94 1.68", "Te 3.40 0.00 1.68", "Te 1.70 2.94 1.68", "Te -3.40 0.00 1.68", "Mo 0.00 4.05 -0.08", "Mo 3.51 -2.03 -0.08", "Mo -3.51 -2.03 -0.08"]}, {"charge": -1, "method": "HSE06", "net_spin_μB": 1, "structure": "One C lies 1.02 Å inwards from a site of Te, with 3 Mo at 2.01 Å.", "largest_moments_μB": ["C 0.25", "Mo 0.16", "Mo 0.16", "Mo 0.16", "Mo 0.16", "Mo 0.16", "Mo 0.15"], "Bader_charges_e": ["C -1.05"], "one_electron_levels_in_the_gap_eV": {"HSE06": ["0.62: up, filled, 48% on Mo, 38% on Te, 14% on C", "1.27: down, empty, 49% on Mo, 38% on Te, 13% on C"], "r²SCAN+rVV10 with spin–orbit coupling": ["0.48: filled", "0.81: empty"]}, "charge_correction_eV": 0.66, "nearest_atoms": ["C 0.00 0.00 0.67", "Mo 0.00 -1.83 -0.15", "Mo 1.59 0.92 -0.16", "Mo -1.59 0.92 -0.16", "Te 0.00 0.00 -2.19", "Te -1.71 2.93 1.69", "Te 1.69 -2.94 1.69", "Te 3.39 0.01 1.69", "Te 1.70 2.93 1.69", "Te -1.69 -2.94 1.69", "Te -3.39 0.01 1.69", "Mo 3.51 -2.03 -0.07", "Mo 0.00 4.06 -0.07", "Mo -3.51 -2.03 -0.07"]}, {"charge": -2, "method": "HSE06", "net_spin_μB": 0, "structure": "One C lies 0.95 Å inwards from a site of Te, with 3 Mo at 1.97 and 2.00 (×2) Å. Of the host's atoms, these have drawn together: Mo–Mo from 3.51 to 3.08 Å (×2) and Mo–Mo from 3.51 to 3.10 Å.", "Bader_charges_e": ["C -1.08"], "one_electron_levels_in_the_gap_eV": {"HSE06": ["0.81: filled, 51% on Mo, 37% on Te, 12% on C"], "r²SCAN+rVV10 with spin–orbit coupling": ["0.63 (×2): filled"]}, "charge_correction_eV": 2.63, "nearest_atoms": ["C 0.00 0.00 0.73", "Mo 0.00 -1.77 -0.14", "Mo 1.55 0.89 -0.15", "Mo -1.55 0.89 -0.15", "Te 0.00 0.00 -2.23", "Te 3.38 0.02 1.69", "Te -3.38 0.02 1.69", "Te -1.71 2.92 1.69", "Te 1.67 -2.96 1.68", "Te 1.71 2.92 1.68", "Te -1.67 -2.96 1.68", "Mo 0.00 4.04 -0.07", "Mo -3.51 -2.03 -0.06", "Mo 3.51 -2.03 -0.07"]}], "run_times": ["r²SCAN+rVV10 single point in our DFT code (36 atoms): 14 s on 4 vCPUs (AMD EPYC).", "r²SCAN+rVV10 rough relaxations of the search, up to eight in turn, in our DFT code, 16 runs (36 atoms): 44 to 778 s each on 4 vCPUs (AMD EPYC, Intel Xeon).", "relaxations with a learned potential, and not DFT (36 atoms): 9 s on one shared H100.", "relaxations with the learned potential PET-MAD, and not DFT (36 atoms): 104 s on 16 vCPUs (AMD EPYC).", "r²SCAN+rVV10 single point in our DFT code, 5 runs (108 atoms): 43 to 95 s each on 16 vCPUs (AMD EPYC).", "r²SCAN+rVV10 relaxation in our DFT code, 8 runs (108 atoms): 65 to 1,055 s each on 16 vCPUs (AMD EPYC, Intel Xeon).", "HSE06 single point in our DFT code (108 atoms): 14 s on one H100.", "HSE06 relaxation in our DFT code, 3 runs (108 atoms): 15 to 28 s each on one H200.", "HSE06 relaxation in our DFT code (108 atoms): 22 s on one H100.", "HSE06 relaxation in our DFT code, 2 runs (108 atoms): 178 to 580 s each on 16 vCPUs (AMD EPYC).", "HSE06 search for a lower electronic state in our DFT code, 2 runs (108 atoms): 68 to 117 s each on one H100.", "screened hybrid single point in our DFT code (108 atoms): 31 s on one H200.", "screened hybrid single point with a search for a lower electronic state in our DFT code (108 atoms): 148 s on one H100.", "rev-vdW-DF2 single point in our DFT code (108 atoms): 26 s on 16 vCPUs (AMD EPYC).", "rev-vdW-DF2 relaxation with a search for a lower electronic state in our DFT code, 4 runs (108 atoms): 79 to 275 s each on 16 vCPUs (AMD EPYC).", "HSE06 search for a lower electronic state in our DFT code, 2 runs (108 atoms): 55 to 64 s each on one H200.", "r²SCAN+rVV10 search for a lower electronic state in our DFT code, 3 runs (108 atoms): 277 to 392 s each on 16 vCPUs (AMD EPYC).", "screened hybrid single point with a search for a lower electronic state in our DFT code, 3 runs (108 atoms): 50 to 150 s each on one H200.", "r²SCAN+rVV10 spin–orbit single point in our DFT code (108 atoms): 15 s on one H200.", "r²SCAN+rVV10 spin–orbit single point with a search for a lower electronic state in our DFT code, 3 runs (108 atoms): 23 to 60 s each on one H200."]}